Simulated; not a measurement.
{"formula": "Ba2LaRh4Sb3", "space_group": "P-4m2", "property": "magnetic ground state among collinear orders", "method": {"name": "r²SCAN", "program": "dft", "known_error": "On metals with no moment on V to Ni or in an f shell in our tests, it told rightly whether a magnet has a net moment or is an antiferromagnet in 4 of 7, gave moments to 7 of 18 that have no magnetic order, and made weak magnets' moments several times too large. Its competing phases and elements may have used any of our builds. Put on one zero, their energies agreed within 0.13 meV per atom in nine of ten, but about one magnetic run in fifty ended in another state."}, "notes": ["The moments are spins alone, and a site's is that within a sphere whose radius is about 0.4 of its atom's shortest bond.", "A label such as Rh1 counts that element's sites, in the structure's order.", "The values with spin–orbit coupling rest on a further run, with no atom moved and the spins started along c. All the others leave it out.", "The polarisation is averaged over about 0.1 eV.", "The magnetic orders were compared without spin–orbit coupling, which is strong on Rh, and can change which is lowest."], "caution": "Some of these results are doubtful; see the notes after them.", "structure": {"cell": {"a": 4.675, "c": 11.048}, "sites": [["Ba", "2g", 0, 0.5, 0.264], ["La", "1a", 0, 0, 0], ["Rh", "1c", 0.5, 0.5, 0.5], ["Rh", "1d", 0, 0, 0.5], ["Rh", "2g", 0, 0.5, 0.8621], ["Sb", "1b", 0.5, 0.5, 0], ["Sb", "2g", 0, 0.5, 0.6206]], "relaxed_in": "r²SCAN", "starting_structure": "a calculated one from the Alexandria database"}, "values": {"magnetic_order": "ferromagnetic", "kind_of_order_is_decided_in_this_method": false, "net_moment_μB_per_formula_unit": 0.64, "magnetisation_T": 0.031, "site_moments_μB": {"Rh1": 0.33, "Rh2": 0.33}, "spin_polarisation_at_fermi_level_percent": 2, "with_spin_orbit": {"sizes_of_spin_moments_μB": {"Rh": {"from": 0.03, "to": 0.33}}, "net_spin_moment_μB_per_formula_unit": 0.65}, "without_it_on_the_same_k_points": {"sizes_of_spin_moments_μB": {"Rh": {"from": 0.03, "to": 0.34}}, "net_spin_moment_μB_per_formula_unit": 0.66}, "list_of_orders": [{"order": "parallel spins", "energy_meV_per_magnetic_atom": 0}, {"order": "spins opposed in all of the Rh1–Rh1 pairs at 11.05 Å", "energy_meV_per_magnetic_atom": 0.5}, {"order": "no moments", "energy_meV_per_magnetic_atom": 9.2}]}, "ground_state": {"method": "r²SCAN", "program": "dft", "energy_above_hull_meV_per_atom": 54}, "notes_on_the_results": {"notes": ["By their coarse meshes of k-points, the list's energies can be several meV off.", "The magnetic order is undecided, since the lowest states are too close to rank with confidence. One of them has opposed spins and no net moment, and the values are for another. DFT often gives a metal weak moments that the real one lacks, so this one's may not be real.", "No state is clearly lower than this one, of those found from 12 collinear starts. The list's distances and energies, per magnetic atom, are from rougher runs with fewer k-points, on the structure relaxed from parallel spins. With the full k-points, and relaxed only where that promised a gain, the best other state lies 0.1 meV per magnetic atom lower. That is so slight that parallel spins are shown by convention. The atoms that count as magnetic here are half of the Rh."]}}